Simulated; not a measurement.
{"formula": "C28H32N2Si2", "space_group": "P-1", "property": "band gap", "method": {"name": "HSE06, without phonons or spin–orbit coupling, but for the values that name the coupling", "program": "dft", "known_error": ""}, "notes": ["HSE06's band edges were sought on its k-mesh, at points where the ground state's bands lie at or near their edges, and where its own levels pointed to a narrower gap. So a place that symmetry doesn't fix is usually taken from those bands, and is only rough.", "Coordinates of k are in the reciprocal axes of the conventional cell."], "structure": {"cell": {"a": 6.007, "b": 8.368, "c": 13.071, "alpha": 103.59, "beta": 99.66, "gamma": 96.27}, "sites": [["N", "2i", 0.1243, 0.1715, 0.4954], ["H", "2i", 0.0547, 0.1866, 0.5616], ["H", "2i", 0.0316, 0.9717, 0.8426], ["H", "2i", 0.125, 0.2808, 0.0489], ["H", "2i", 0.2276, 0.4493, 0.2409], ["H", "2i", 0.2413, 0.9419, 0.7633], ["H", "2i", 0.2609, 0.7086, 0.518], ["H", "2i", 0.2825, 0.8982, 0.8899], ["H", "2i", 0.2428, 0.9755, 0.3261], ["H", "2i", 0.2428, 0.6523, 0.0371], ["H", "2i", 0.2526, 0.8694, 0.0573], ["H", "2i", 0.3518, 0.2671, 0.3542], ["H", "2i", 0.2907, 0.7824, 0.1683], ["H", "2i", 0.3845, 0.5253, 0.6322], ["H", "2i", 0.3592, 0.19, 0.0974], ["H", "2i", 0.4039, 0.3977, 0.0887], ["H", "2i", 0.4272, 0.1774, 0.6673], ["Si", "2i", 0.3566, 0.2032, 0.9095], ["C", "2i", 0.0539, 0.2654, 0.4258], ["C", "2i", 0.0898, 0.5269, 0.7056], ["C", "2i", 0.1196, 0.4136, 0.2929], ["C", "2i", 0.1562, 0.6761, 0.5724], ["C", "2i", 0.1646, 0.4233, 0.7713], ["C", "2i", 0.1894, 0.3109, 0.3566], ["C", "2i", 0.2158, 0.9841, 0.8456], ["C", "2i", 0.2253, 0.5738, 0.6363], ["C", "2i", 0.2352, 0.335, 0.8278], ["C", "2i", 0.3055, 0.2745, 0.0489], ["C", "2i", 0.3137, 0.0881, 0.4965], ["C", "2i", 0.3571, 0.9881, 0.4022], ["C", "2i", 0.329, 0.7734, 0.0886], ["C", "2i", 0.4588, 0.0984, 0.5942]], "relaxed_in": "r²SCAN+rVV10", "starting_structure": "a measured one from the Crystallography Open Database"}, "values": {"band_gap_eV": 3.14, "gap_type": "indirect", "valence_top_at": "zone-boundary point k = (0, 0.5, 0)", "conduction_bottom_at": "zone-boundary point k = (0, 0, 0.5)", "least_direct_gap_eV": 3.23, "least_direct_gap_at": "near k = (0.05, 0.28, −0.43)", "band_gap_with_spin_orbit_eV": 3.14}, "ground_state": {"method": "r²SCAN+rVV10", "program": "dft", "energy_above_hull_meV_per_atom": 214, "band_gap_eV": 2.51, "magnetic_order": "none"}, "notes_on_the_results": {"notes": ["Spin–orbit coupling doesn't change the gap in r²SCAN on this structure, and so is taken not to change HSE06's.", "The remaining notes are on the crystal's structure and ground state.", "Its volume ends 8% smaller than in the measured structure from which it began. The calculation leaves out thermal and zero-point expansion."]}, "run_times": {"this_property": ["HSE06 single point with band energies (64 atoms, 20 k-points, bands at 9 k-points): 40 s on 32 vCPUs (Intel Xeon).", "r²SCAN single point, 2 runs (64 atoms): 10 s (20 k-points) and 27 s (72 k-points) on 16 vCPUs (Intel Xeon).", "r²SCAN single point with band energies, 4 runs (64 atoms, 20 k-points): from 15 s (bands at 15 k-points) to 53 s (bands at 110 k-points) on 16 vCPUs (Intel Xeon), summing to 2.4 min.", "r²SCAN+SOC single point with band energies (64 atoms, 20 k-points, with a search for the band edges over many further k-points): 37 s on 16 vCPUs (Intel Xeon).", "Together these used 79 vCPU-minutes.", "Of these, the runs added for a study of the band edges with spin–orbit coupling (methods run: r²SCAN, r²SCAN+SOC) used 58 vCPU-minutes.", "A calculation may also rest on runs that weren't added for it."]}}